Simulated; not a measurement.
{"material": "amorphous As₃₀Ge₃₀Te₂₈Se₁₂", "nominal_atomic_percent": {"As": 30.0, "Ge": 30.0, "Se": 12.0, "Te": 28.0}, "how_its_cells_were_made": "A learned potential (a NEP) cooled 6 melts of about 100 atoms (starting temperature 1200 K) at 0.7 K/ps, under 0.3 GPa, and another, PET-MAD, annealed them. VASP, in r²SCAN+rVV10 without spin, then relaxed each glass's atoms and volume at 0 K. The melts were cooled under a load, which was chosen to bring six trial glasses near their measured densities. So fast a quench leaves more disorder than a real glass has, and the composition may really crystallise or unmix.", "cell": "Number 5 of 6. One cell's values scatter about the glass's.", "atoms_in_the_cell": {"As": 30, "Ge": 30, "Se": 12, "Te": 28}, "structure": {"method": "A learned potential's quench, last relaxed in r²SCAN+rVV10 by our DFT code.", "cubic_cell_side_angstrom": 14.415, "positions_angstrom": {"As": [[0.43, 10.44, 11.83], [11.76, 2.26, 9.09], [6.7, 11.45, 11.1], [0.48, 4.44, 9.78], [12.77, 1.29, 11.15], [14.06, 2.68, 8.27], [12.82, 0.74, 5.71], [5.22, 5.13, 0.43], [11.63, 0.13, 7.81], [5.66, 4.68, 3.89], [4.86, 12.19, 1.07], [2.74, 9.25, 2.69], [2.46, 2.7, 5.21], [2.93, 6.84, 2.22], [10.2, 8.27, 1.74], [3.45, 11.94, 4.8], [5.2, 11.03, 9.2], [6.09, 7.59, 7.09], [13.81, 13.47, 8.47], [9.19, 6.7, 9.8], [3.37, 13.39, 2.72], [0.45, 13.85, 6.23], [2.23, 1.0, 7.01], [1.13, 2.49, 13.44], [2.63, 3.22, 9.9], [12.23, 7.78, 5.14], [8.79, 3.87, 13.5], [0.4, 0.87, 9.82], [7.66, 3.44, 3.13], [5.27, 3.71, 12.89]], "Ge": [[6.11, 5.57, 11.23], [8.57, 12.25, 9.71], [2.91, 12.26, 10.64], [7.93, 7.36, 1.01], [5.8, 13.72, 11.64], [2.85, 3.78, 12.28], [0.62, 10.13, 9.28], [1.37, 6.46, 0.3], [5.33, 13.27, 8.19], [3.84, 4.78, 8.42], [9.69, 6.74, 12.28], [7.65, 4.85, 1.1], [10.16, 12.87, 13.71], [12.89, 3.26, 5.41], [6.61, 10.06, 7.38], [9.84, 8.7, 5.34], [12.27, 13.59, 3.65], [9.59, 0.48, 0.69], [0.34, 8.82, 2.74], [4.06, 13.93, 6.17], [2.91, 10.68, 0.71], [4.89, 2.98, 5.48], [7.07, 2.11, 13.39], [10.49, 9.89, 14.3], [13.16, 7.27, 11.29], [6.6, 8.78, 4.16], [12.0, 2.56, 3.14], [13.91, 3.39, 11.79], [12.79, 8.11, 7.52], [9.54, 4.71, 4.09]], "Se": [[8.47, 6.74, 4.65], [10.56, 2.35, 14.02], [12.01, 11.7, 0.31], [7.21, 0.56, 0.77], [0.72, 12.8, 11.75], [7.48, 0.99, 11.37], [2.03, 11.76, 8.3], [8.49, 11.22, 14.09], [9.55, 10.0, 3.22], [4.18, 0.1, 9.99], [5.74, 3.56, 7.65], [6.1, 8.69, 1.78]], "Te": [[4.06, 13.87, 13.61], [13.53, 0.84, 1.9], [4.42, 7.3, 9.13], [8.2, 4.29, 10.05], [4.26, 8.02, 5.32], [9.97, 0.67, 3.33], [6.07, 11.39, 5.0], [10.99, 9.07, 11.83], [2.11, 4.96, 6.46], [13.3, 10.06, 4.47], [7.13, 7.66, 12.84], [10.34, 3.48, 6.25], [0.73, 6.41, 3.66], [10.65, 13.06, 11.09], [12.32, 5.2, 12.82], [0.57, 4.05, 1.03], [9.16, 10.39, 7.86], [5.94, 0.72, 4.79], [7.74, 14.17, 8.07], [4.23, 3.39, 2.13], [12.56, 10.54, 8.46], [13.92, 8.34, 0.28], [0.94, 7.81, 8.12], [2.88, 9.74, 12.66], [11.29, 4.92, 2.19], [1.15, 12.4, 1.6], [11.75, 6.2, 9.11], [2.49, 6.35, 12.35]]}}, "density": {"method": "The volume that VASP's r²SCAN+rVV10 gave after the learned potential's quench.", "known_error": "It was about 4% under the measured density in 32 chalcogenide glasses and films.", "g_per_cm3": 4.96}, "thermal_conductivity": {"method": "Calculated by the harmonic theory of Allen and Feldman, in r²SCAN+rVV10 without spin, by our plane-wave PAW DFT code. That relaxed the cell's atoms again at its volume, to 0.003 eV/Å, and found its force constants by perturbation theory, at 300 eV and Γ. They were interpolated to 4×4×4 wavevectors, with the long-ranged forces of the Born charges. A mode's diffusivity sums its couplings to the others by the heat flux, and we gave that sum's delta function a Gaussian's standard deviation of 0.4 meV, which is four spacings of the lower half of the modes. The modes have Bose–Einstein statistics, and the structure is frozen at every temperature. Anharmonicity, the long free paths of sound waves, any electrons' heat and a film's interfaces are left out.", "known_error": "It usually reads low, and it failed its check on changes. For about 35 chalcogenide glasses and films at room temperature, it gave a median of about 0.75 of the measured value, and 0.6 to 1.15 for eight in ten. Most bulk selenides read about 0.7, as did Ge₂Sb₂Te₅, the best-measured film, while one laboratory's films and two Te-rich glasses mostly read high. It followed the changes among bulk Ge–Ga–Se glasses, but among like tellurides it did worse than assuming none. Other temperatures are unchecked, and many such glasses soften or crystallise below 600 K.", "at_300_k_w_per_m_k": 0.142, "along_x_y_and_z_at_300_k_w_per_m_k": [0.124, 0.135, 0.166], "by_temperature_w_per_m_k": {"100 K": 0.13, "150 K": 0.136, "200 K": 0.139, "250 K": 0.141, "300 K": 0.142, "400 K": 0.143, "500 K": 0.143, "600 K": 0.143}}, "dielectric_response": {"method": "Perturbation theory in r²SCAN+rVV10 by our DFT code, on one shifted k-point, with the ions' part from the harmonic modes at Γ. One soft mode can dominate that part in a cell.", "known_error": "These weren't checked against measurements, and defect levels in a quenched cell's gap can inflate them. In 99 chalcogenide cells the electronic constant was a median 6% above that of a method in VASP, and the static one 9%. In this cell, the program warned that the k-points may be too few for this response.", "electronic_dielectric_constant": 13.5, "static_dielectric_constant": 18.9, "mean_born_charges_e": {"As": -0.05, "Ge": 1.85, "Se": -1.87, "Te": -1.13}}, "run_times": ["r²SCAN+rVV10 relaxation, perturbation theory with a field and Allen–Feldman sums in our DFT code (100 atoms): 1,384 s on 16 vCPUs (AMD EPYC)."]}